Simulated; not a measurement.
{"formula": "KGdO2", "space_group": "R-3m", "property": "relaxed structure and formation energy", "method": {"name": "r²SCAN", "program": "dft", "known_error": "On oxides and halides in our tests, it missed measured formation enthalpies by 0.07 eV per atom and volumes by 1% on average. Its competing phases and elements may have used any of our builds. Put on one zero, their energies agreed within 0.13 meV per atom in nine of ten, but about one magnetic run in fifty ended in another state."}, "notes": ["A learned potential took the relaxation's first steps, and DFT finished it. No distortion of lower symmetry was looked for, except any that an order of spins or orbitals brings, so the crystal may be unstable against one.", "The hull is built from a list of measured and predicted phases of these elements, in the same method. Most of those were relaxed by a learned potential and then loosely by DFT, which in a few left the potential's cell as it was.", "The formation energy is relative to bcc K, ferromagnetic hcp Gd and O₂ molecules.", "The relaxed crystal is itself among the listed phases, one from the Materials Project.", "Its gap is called direct or indirect in the zone of the magnetic cell, which is twice as large as the crystal's primitive cell and folds its bands.", "The gap in r²SCAN is typically 20 to 30% too narrow, by our tests.", "r²SCAN can choose the wrong magnetic order, or give one to a crystal that really has none."], "caution": "Some of these results are doubtful; see the notes after them.", "structure": {"cell": {"a": 3.517, "c": 18.623}, "sites": [["K", "3a", 0, 0, 0], ["Gd", "3b", 0, 0, 0.5], ["O", "6c", 0, 0, 0.2296]], "relaxed_in": "r²SCAN", "before_relaxation": {"source": "a calculated one from the Materials Project", "space_group": "R-3m", "cell": {"a": 3.52, "c": 18.59}, "sites": [["K", "3a", 0, 0, 0], ["Gd", "3b", 0, 0, 0.5], ["O", "6c", 0, 0, 0.2298]]}}, "values": {"formation_energy_eV_per_atom": -2.917, "energy_above_hull_meV_per_atom": 0, "cohesive_energy_eV_per_atom": 5.56, "band_gap_eV": 4.2, "gap_is_direct": false, "least_direct_gap_eV": 4.23, "density_g_per_cm3": 5.7, "volume_Å3_per_atom": 16.63, "magnetic_order": "antiferromagnetic", "kind_of_order_is_decided_in_this_method": true, "net_moment_μB_per_formula_unit": 0.0, "dimensions_of_bonding": 3, "is_polar": false, "nearest_neighbours_Å": {"Gd–O": 2.34, "K–O": 2.8}, "neighbours": {"K": "6 O at 2.80 Å [KO₆ octahedron, angles 78 to 102°]", "Gd": "6 O at 2.34 Å [GdO₆ octahedron, angles 83 to 97°]", "O": "3 Gd at 2.34 Å and 3 K at 2.80 Å"}, "shortest_distances_of_other_pairs_Å": {"K–K": 3.52, "Gd–Gd": 3.52, "K–Gd": 3.71}, "lowest_mixture_of_other_formulas": [{"formula": "Gd2O3", "space_group": "Ia-3", "share_of_atoms": 0.625, "formation_energy_eV_per_atom": -3.722, "structure_is_from": "the Materials Project"}, {"formula": "K2O", "space_group": "Fm-3m", "share_of_atoms": 0.375, "formation_energy_eV_per_atom": -1.167, "structure_is_from": "the Materials Project"}], "energy_above_that_mixture_meV_per_atom": -153}, "measured": ["Measured: density 5.73 g/cm³ (α-NaFeO2 type, X-ray density).", "Measured: density 5.65 g/cm³ (α-NaFeO2 type, powder, directly measured, not X-ray density)."], "notes_on_the_results": {"notes": ["Through its 6 O, Gd shares edges with 6 Gd. That count leaves out K.", "Another structure of this formula, one built by analogy with a form of KNdO₂, in space group P6_3/mmc, lies 4 meV per atom above the crystal, which counts as a tie, and has nearly the same volume."]}, "run_times": {"relaxation_and_ground_state": ["r²SCAN single point, 6 runs (spin-polarised): from 4 s (4 atoms, 196 k-points) to 12 s (8 atoms, 392 k-points) on 4 vCPUs, summing to 49 s.", "r²SCAN relaxation (4 atoms, 196 k-points, spin-polarised, 5 steps): 8 s on 4 vCPUs (Intel Xeon Platinum 8488C).", "r²SCAN single point, 5 runs (spin-polarised, light settings): from 7 s (4 atoms, 200 k-points) to 11 s (8 atoms, 100 k-points) on 4 vCPUs (Intel Xeon), summing to 45 s.", "r²SCAN single point, 2 runs (16 atoms, 64 k-points, spin-polarised, light settings): 8 to 16 s each on 16 vCPUs (Intel Xeon).", "r²SCAN single point with band energies (8 atoms, 392 k-points, bands at 141 k-points, spin-polarised): 18 s on 4 vCPUs (AMD EPYC 9R45).", "r²SCAN single point with band energies (8 atoms, 392 k-points, bands at 34 k-points, spin-polarised): 38 s on 4 vCPUs (Intel Xeon 6975P-C).", "Together these used 17 vCPU-minutes."]}}